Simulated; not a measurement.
{"formula": "BaSnRuO6", "space_group": "P-31c", "property": "orbital make-up of the electronic states", "method": {"name": "r²SCAN, with Löwdin's projections of the states", "program": "our DFT code", "known_error": "In our tests on 61 crystals, our DFT code and VASP agreed within 0.05 eV on a centre and 1 point on a share nine times in ten, but another choice of orbitals often changes a share by 10 to 60% of itself, and typically moves a centre by 0.1 eV, or by 0.3 for an early metal's d and 0.7 for a metal's p."}, "notes": ["Our DFT code projects the states on free atoms' orbitals, made orthogonal by Löwdin's method, and our own script averages over energy, so counts and shares are approximate.", "A shell's centre is the mean energy of the middle 80% of its filled states, over all its element's atoms, and its marks are the means around their 10% and 90% points. Its count includes its share of the bonds, so a formally empty shell has one too.", "What a shell has below the lowest energy that is counted, as in the 2s bands of N, O and F, is left out, so its count can be short.", "Energies are from the valence-band top, and states are counted down to −12 eV, or −17 for Ba 5p and Sn 5s. A shell may have gaps between its marks, so its centre is a mean and needn't be a level. Weight in a distant band can pull a mark far out, and the centre too.", "The shares of the highest filled and the lowest empty state are means over any states that are degenerate with them. Those within 0.3 eV can differ, since a flatter band nearby can outweigh that state.", "The rest of the states lies in shells that aren't named, such as most elements' outer s, or in no orbital, as between the atoms. Most metals' empty p shells aren't projected on, so their neighbours' counts and shares take in part of that weight.", "The empty d shell of Ba is projected on for the shares, and not for the counts.", "The d shell of Ba is wide enough to take in part of the neighbours' states, so its weight in the filled states can be too high.", "These states are calculated without spin–orbit coupling, which would split Ba 5p and Sn 5p.", "The remaining notes are on the crystal's structure and ground state.", "The magnetic orders were compared without spin–orbit coupling, which is strong on Ru, and can change which is lowest.", "r²SCAN can choose the wrong magnetic order, or give one to a crystal that really has none."], "caution": "The crystal's structure or ground state is in some doubt; see the notes after the results.", "values": {"filled_shells": {"Ba 5p": {"electrons_per_atom": 5.9, "centre_eV": -10.76, "lower_mark_eV": -10.8, "upper_mark_eV": -10.0}, "Sn 5s": {"electrons_per_atom": 0.6, "centre_eV": -6.21, "lower_mark_eV": -7.2, "upper_mark_eV": -3.2}, "Sn 5p": {"electrons_per_atom": 0.8, "centre_eV": -4.14, "lower_mark_eV": -6.1, "upper_mark_eV": -1.8}, "Ru 4d": {"electrons_per_atom": 5.4, "centre_eV": -4.65, "lower_mark_eV": -6.3, "upper_mark_eV": -0.7}, "O 2p": {"electrons_per_atom": 4.9, "centre_eV": -2.73, "lower_mark_eV": -5.8, "upper_mark_eV": -0.9}}, "shares_within_0.3_eV_of_the_valence_band_top_percent": {"O 2p": 58, "Ru 4d": 36, "Ba 5d": 2, "Sn 5p": 1, "the rest": 3}, "shares_within_0.3_eV_of_the_conduction_band_bottom_percent": {"O 2p": 51, "Ru 4d": 42, "Ba 5d": 2, "Sn 5p": 1, "the rest": 3}, "shares_of_the_highest_filled_state_percent": {"O 2p": 60, "Ru 4d": 35, "Sn 5p": 2, "Ba 5d": 1, "the rest": 2}, "shares_of_the_lowest_empty_state_percent": {"O 2p": 47, "Ru 4d": 44, "Ba 5d": 2, "Sn 5s": 1, "Sn 5p": 1, "the rest": 4}}, "structure": {"cell": {"a": 5.354, "c": 11.311}, "sites": [["Ba", "2b", 0, 0, 0], ["Sn", "2c", "1/3", "2/3", 0.25], ["Ru", "2d", "2/3", "1/3", 0.25], ["O", "12i", 0.0203, 0.4035, 0.6513]], "relaxed_in": "r²SCAN", "starting_structure": "a calculated one from the Alexandria database"}, "ground_state": {"method": "r²SCAN", "program": "our DFT code", "energy_above_hull_meV_per_atom": 86, "magnetic_order": "antiferromagnetic"}, "notes_on_the_results": {"notes": ["The highest energy at which Ba 5p holds most of the states is −10.66 eV, and the next band begins 3.30 eV above that.", "The remaining notes are on the crystal's structure and ground state.", "In its magnetic order, a distortion strains the crystal by up to 2.4% and shifts atoms by up to 0.06 Å, which is averaged out in the structure that is given.", "Without a U, the gap in r²SCAN of a compound with moments on an open d shell can be several times too narrow."]}, "run_times": {"this_property": ["Our DFT code, r²SCAN single point with density of states, 2 runs (36 atoms, 72 k-points, 300-point k-mesh for the density of states, spin-polarised): 2.2 min each on 16 vCPUs (AMD EPYC).", "Of these, the runs added for the analysis of the shells (methods run: r²SCAN) used 36 vCPU-minutes.", "Of these, the runs added for the analysis of the band edges (methods run: r²SCAN) used 35 vCPU-minutes.", "A calculation may also rest on runs that weren't added for it."]}}